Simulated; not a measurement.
{"formula": "WMnCoIr", "space_group": "Pmmm", "property": "Mössbauer parameters", "of": {"nucleus": "193Ir"}, "method": {"name": "r²SCAN", "program": "dft", "known_error": "These runs use the DFT code's usual PAW data, as the ground state did."}, "notes": ["The hyperfine field rests on the calculated magnetic order, leaves out its orbital and dipolar parts, which can be as large, and isn't given as a value. It has hardly been tested at this nucleus, and may be several times off.", "Spin–orbit coupling is left out, which can move the gradients at and beside W and Ir. In our tests it moved some heavy elements' by next to nothing, and Bi's in Bi₂Se₃ by over half.", "The gradients are those of the magnetic state, whose order, uneven filling of the orbitals or slight distortion can give a site a gradient or an asymmetry that the structure's symmetry forbids.", "The remaining notes are on the crystal's structure and ground state.", "r²SCAN puts the magnetic metals Cr, Fe and Co too low in energy beside many of their compounds, so one that has been made can seem unstable, most of all where that element is among its competing phases.", "r²SCAN can give a metal moments that are too large, or that the real one lacks, and can choose the wrong order."], "structure": {"cell": {"a": 3.663, "b": 3.786, "c": 3.789}, "sites": [["W", "1a", 0, 0, 0], ["Mn", "1f", 0.5, 0.5, 0], ["Co", "1d", 0.5, 0, 0.5], ["Ir", "1g", 0, 0.5, 0.5]], "relaxed_in": "r²SCAN", "starting_structure": "a calculated one from the Alexandria database"}, "values": {"sites": {"Ir": {"isomer_shift_mm_per_s": 1.41, "quadrupole_splitting_mm_per_s": 1.36, "Vzz_1e21_V_per_m2": 8.16, "asymmetry": 0.72, "Vzz_axis": "along a", "contact_hyperfine_field_T": null}}}, "ground_state": {"method": "r²SCAN", "program": "dft", "energy_above_hull_meV_per_atom": 151, "magnetic_order": "ferrimagnetic"}, "notes_on_the_results": {"notes": ["The parameters are for atoms at rest. Velocities are for the γ ray of 73 keV. The splitting has the sign of eQVzz, for the ground level's tabulated quadrupole moment Q of +751 mb (Stone, IAEA, INDC(NDS)-0833, 2021).", "At Ir the calculation gives a contact hyperfine field of −45.3 T, counted as positive along the crystal's net spin moment.", "By Löwdin's projections in the DFT code, Ir's d orbitals hold 7.94 electrons, and dxy + dx²−y² − (dxz + dyz)/2 − dz² is −0.08, with z along the axis of Vzz. These counts move charge from anions to cations, so they compare only between sites with like neighbours, and to about 0.03 electron. A positive imbalance makes Vzz more positive, but uneven p orbitals, which aren't counted, often outweigh it.", "The isomer shift is against Ir metal, from the density at the nucleus by a straight line that is fitted to the measured shifts of 7 sites. So few sites make the known error itself unsure, and five of them are complex ions, which we calculated in salts of our own choice."]}, "run_times": {"this_property": ["r²SCAN single point with electric field gradients (4 atoms, 18,522 k-points, spin-polarised): 2.4 min on 16 vCPUs (Intel Xeon).", "r²SCAN single point with electric field gradients on a coarser k-mesh as a check (4 atoms, 7,200 k-points, spin-polarised): 4.9 min on 16 vCPUs (Intel Xeon).", "r²SCAN single point (4 atoms, 4,056 k-points, spin-polarised): 44 s on 16 vCPUs (AMD EPYC).", "Together these used 2.1 vCPU-hours."]}}